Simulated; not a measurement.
{"fragment": "Al(CH3)", "formula": "AlCH3", "face": "Ru(10-15)", "about": "Part of a network of reactions for the thermal atomic layer deposition of Ru on itself. The slab was cut from the crystal at rev-vdW-DF2's lattice (a = 2.711, c = 4.276 Å), and is 7.2 Å thick, with its lowest 50% of atoms held. It has narrow (0001) terraces, between steps of both close-packed sorts. In rev-vdW-DF2's tests of this slab with Cl, CO and an adatom, a finer k-mesh than the energies' moved an energy of adsorption by up to 0.01 eV (0.6%), a wider cell (where the site was the same) by 0.01 eV (0.6%), and more held layers by 0.13 eV (7.0%), where the percentages are of those energies' mean size.", "method": "Plane-wave PAW DFT. rev-vdW-DF2 made the structures and vibrations, from starts that learned potentials proposed, and r²SCAN+rVV10, optB88-vdW and RPBE are single points on those structures. optB88-vdW is close kin to rev-vdW-DF2, so their agreement shows little, and RPBE has no dispersion, so it binds large fragments too weakly. A star marks what is adsorbed. Each fragment is alone in its cell on a clean face, where a film that grows is crowded and rough. Energies are electronic, with no zero-point energy unless they say so. The slab is Ru80, with its lowest 40 atoms held, in a cell of 1.35 nm² by 22.5 Å, with a dipole correction. Its k-mesh is 2×2 shifted for structures and 3×3 for energies, which are extrapolated from a Gaussian smearing of 0.2 eV. Each energy had a search for lower electronic states. rev-vdW-DF2's also tested for a magnet, and the other methods have spin only where it found one. Free molecules and solids were relaxed in rev-vdW-DF2 too, in cells and meshes of their own, and each method has one cutoff for them and the slab. Atoms count as bonded within 1.22 times the sum of their covalent radii plus 0.1 Å, and hollows of different stacking aren't told apart. Wavenumbers are with the slab held still, so by the reduced mass the stretch of a bond to one of its atoms is too low, by up to about half where that atom is much the lighter.", "search": "The learned potential PET-MAD relaxed 40 starts, which were made by docking it at random sites. It then tried 16 changes to the lowest. Another learned potential relaxed 96 more starts. DFT relaxed 3 of the proposed structures.", "known_errors": ["Against 9 binding energies of H, O and small molecules on Ru, Rh and Ir, derived from measurements, the mean absolute error was 0.33 eV (29% of the mean size) in rev-vdW-DF2, 0.49 (43%) in r²SCAN+rVV10, 0.33 (29%) in optB88-vdW and 0.29 (25%) in RPBE. In rev-vdW-DF2, all of them were too strong. RPBE's error is mostly that of NH₃ and two alkanes, which it binds too weakly or not at all. In rev-vdW-DF2, 7 differences between them of over 0.2 eV (0.61 on average) were 25% off, and 100% had the right sign. So rev-vdW-DF2 missed our pass mark (0.2 eV and 25%, with differences under 50% off and 85% right in sign). Trends between faces are barely tested. No measured case had a halogen, a precursor or a large ligand, or was on Mo or a compound.", "In all 26 whole reactions that were checked against tabulated enthalpies (of metal halides, carbonyls and RuO₄), all four methods put the way from the gaseous precursor to the film too far uphill, by a mean 1.6 to 1.9 eV a molecule (47% to 57% of the mean size). Their spread doesn't show this error, and how it's shared among the steps is unknown.", "A random 75 early fragments were searched again, about three times as hard and from another seed. In rev-vdW-DF2 that found a state over 0.1 eV lower (3% of a mean formation energy) in 6 of them, by at most 0.8 eV. The larger ones among them had had about 50 to 65 starts on PET-MAD, where later ones have 112."], "first_starts_that_became_something_else_on_PET-MAD": {"Al* + CH3*": 2}, "formation_energy_eV": {"reaction": "Al(solid) + CH4(g) → Al(CH3)* + 0.5 H2(g)", "rev-vdW-DF2": -1.69, "r²SCAN+rVV10": -1.8, "optB88-vdW": -1.75, "RPBE": -1.24, "range": "0.56 eV, 35% of their mean size (0.11 eV without RPBE)", "signs": "agree"}, "in_rev-vdW-DF2": {"bonded": "Al to 5 Ru", "bonds_to_the_slab_Å": {"Al1–Ru(s)": [2.63, 2.63, 2.72, 2.72, 2.78]}, "own_bonds_Å": {"Al1–C2": 1.98, "C2–H3": 1.1, "C2–H4": 1.1, "C2–H5": 1.1}, "bader_charge_e": 1.04, "bader_charges_e": {"Al1": 1.73, "C2": -0.7, "H3": 0.01, "H4": 0.01, "H5": 0.01}, "work_function_eV": {"clean": 4.87, "with_it": 4.88}, "d_band_centre_of_the_bonded_atoms_when_clean_eV": -1.45, "largest_move_of_a_slab_atom_Å": 0.04, "wavenumbers_cm-1": "65 69 77 149 166 208 605 617 621 1141 1389 1392 2929 3015 3017", "poses_and_their_eV_above_it_on_the_structures_mesh": [["Al to 5 Ru", 0.0], ["Al to 5 Ru; C to 1 Ru", 0.12], ["Al to 5 Ru; C to 2 Ru", 0.2]], "structure_Å": "Al1 0.00 0.00 0.76; C2 -0.50 -0.06 2.67; H3 -1.24 0.72 2.89; H4 -0.94 -1.04 2.90; H5 0.38 0.09 3.32; Ru(s) -0.25 1.37 -1.48; Ru(s) 0.05 -1.38 -1.48; Ru(s) -2.33 -0.25 -0.73; Ru(s) 2.03 1.58 -0.14; Ru(s) 2.32 -1.10 -0.14"}, "run_times": ["a search for a fragment's poses with the learned potential PET-MAD (85 atoms): 259 s on 16 vCPUs (Intel Xeon).", "relaxations with a learned potential, and not DFT (85 atoms): 15 s on one shared H100.", "rev-vdW-DF2 relaxation of a slab, 4 runs (80 to 85 atoms): 45 to 466 s each on 16 vCPUs (AMD EPYC, Intel Xeon).", "rev-vdW-DF2 single point on a slab, with a search for lower electronic states, 3 runs (80 to 85 atoms): 29 to 619 s each on 16 vCPUs (AMD EPYC, Intel Xeon).", "r²SCAN+rVV10 single point on a slab, with a search for lower electronic states, 2 runs (80 to 85 atoms): 156 to 340 s each on 16 vCPUs (AMD EPYC, Intel Xeon).", "optB88-vdW single point on a slab, with a search for lower electronic states, 2 runs (80 to 85 atoms): 54 to 83 s each on 16 vCPUs (AMD EPYC).", "RPBE single point on a slab, with a search for lower electronic states, 2 runs (80 to 85 atoms): 37 to 189 s each on 16 vCPUs (AMD EPYC, Intel Xeon).", "rev-vdW-DF2 force constants of an adsorbate by finite differences in the DFT code (85 atoms): 2,049 s on 16 vCPUs (Intel Xeon)."]}